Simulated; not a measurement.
{"property": "hyperfine couplings of a paramagnetic defect, as ESR and ENDOR would see them", "host": "monoclinic ZrO₂", "formula": "ZrO2", "defect": "Ge on a site of Zr next to Si on a site of Zr", "symbol": "Ge_Zr–Si_Zr", "charge": 1, "spin_S": "1/2", "method": "Every coupling is calculated by DFT, and not measured, in the plane-wave PAW program VASP 6.6.1 (a patched build), with the tensors as in Szász, Hornos, Marsman and Gali (Phys. Rev. B 88, 075202). Each is under its method's name: the screened hybrid HSE06; DD-PBE0, an unscreened hybrid with a share of 1/ε∞ = 0.206 of exact exchange (with ε∞ from r²SCAN in our DFT code); the meta-GGA r²SCAN; or the GGA PBEsol. With less exact exchange a trapped carrier tends to spread further. The cell has 144 sites, on r²SCAN's lattice from our DFT code, with the Γ point alone, a cutoff of 400 eV and the PAW files Ge_d_GW, O, Si_GW and Zr_sv_GW. The starting structure and the spin came from an earlier search over sites, shapes and spins, in r²SCAN and HSE06 in our DFT code. HSE06 relaxed it at that spin, aiming at forces under 0.05 eV/Å. Each method was then made self-consistent at that one structure and spin, from HSE06's orbitals. The contact term includes VASP's perturbative term for the core's polarisation at O, which VASP finds with a GGA's potential in every method. It leaves out the frozen core's polarisation at Ge, Si and Zr. The calculation is scalar-relativistic, with no spin–orbit coupling, and so has no g shift and no orbital term. It has no vibrations either. Nuclear spins, moments and abundances are from EasySpin's table, after Stone (IAEA INDC(NDS)-0658 and 0650).", "lab_check": "For nuclei other than transition-metal guests' own, the method passed its check against 73 measured couplings of 45 centres: HSE06's median error in a coupling's size was 7%, with 65 within 30%. DD-PBE0's was 7%, r²SCAN's 10% and PBEsol's 19%. HSE06's median error in 16 measured quadrupole couplings' sizes was 8%, and 58 of 71 centres had the point group of their source's model. Signs weren't checked, and many of the measured values were read from abstracts or from others' tables. Another 8 measured centres have no finished calculation.", "known_error": "In tests in HSE06 on a few centres, the largest coupling of the atom with the most spin changed by up to 7% in a cell twice as large (5 centres, in SiC, AlN, Si₃N₄ and HfO₂), by up to 3% with a higher cutoff and finer grids (9 centres), and by under 1% when relaxed further (10). In the first two of those tests, weaker couplings changed by up to 11% and 6%. All of those were at the Γ point. For five more centres in smaller cells of InGaZnO₄, In₂O₃ and ZnO, three of them at a mean-value point, the higher cutoff and finer grids changed none by over 4%. In narrower gaps the spin reaches further, and the errors are larger: for Se⁺ in Si, in PBEsol, 512 sites on a mesh changed the nearest Si's coupling by about 20%, and a weaker one by over a factor of two. Each PAW file was tested on a few small radicals or free ions, against all-electron X2C in PySCF in the same functional, with the coupling's operator by our own code. Each isotope below has VASP's error in a for the worst test with s-like spin, and for the worst with pure p or d spin, whose a comes from polarisation alone, where there was such a test. Those errors are percentages of the all-electron HSE06 value, and a positive one lies on the side away from zero. With p or d spin, much of r²SCAN's and PBEsol's difference from HSE06 in a is this error in the core's treatment, so b and the atoms' spins compare the functionals more fairly. The field gradients weren't tested in that way. Quadrupole couplings of B, Zn, Ga, Ge and In may be somewhat off. Searching 61 defects again, with three times the random moves, found a lower state at 7 of their 183 stable charges (4%).", "definitions": "Couplings are for H = S·A·I, with the state's whole spin S, and include the sign of the isotope's magnetic moment. The isotropic part a is the contact term. The axial part b is half of the dipolar principal value of largest size, so an axial tensor has a + 2b along its axis and a − b across it. At g = 2, 28.0 MHz splits a line by 1 mT. Vzz is the electric field gradient's principal value of largest size, and η is |Vxx − Vyy|/|Vzz|. In the methods other than HSE06, b and Vzz are from the principal values whose axes lie nearest to HSE06's. An atom's spin is the net spin, in electrons, of all the space that is nearer to it than to any other atom, so a vacancy's is shared among its neighbours. The parts by angular momentum are those within its PAW sphere, which misses much of a diffuse orbital and can take in some of a neighbour's. Places are in Å from the defect's middle. They and the axes are in the Cartesian frame of the primitive cell below. A small v is a vacancy.", "notes": ["A small a of Zr is rough, and wasn't used in finding the point group. The couplings were calculated with VASP's fine grid doubled. "], "structure_in_HSE06": {"in_words": "One Ge lies on a 7-fold site of Zr, with 5 O at 1.80 to 1.93 Å. One Si lies 0.60 Å from a 7-fold site of Zr, with 4 O at 1.64 to 1.68 Å. Those two atoms are 4.08 Å apart.", "atoms_as_element_x_y_z_spin": ["Ge -0.04 -1.58 1.28 0.00", "Si 0.04 1.58 -1.28 0.00", "O -1.15 0.47 -1.49 0.01", "O -0.53 2.90 -0.49 0.00", "O 1.20 0.87 -0.32 0.39", "O -0.04 2.10 -2.88 0.00", "O -0.89 -2.94 2.11 0.00", "O -1.49 -0.46 1.07 0.00", "O 0.87 -0.37 2.41 0.00", "O 1.54 -2.41 0.53 0.00", "O -0.61 -2.15 -0.48 0.00", "O 1.47 -2.81 3.24 0.00", "O 2.37 2.78 -2.36 0.00", "O 1.92 2.70 0.53 0.57", "O 1.88 -0.19 -2.60 0.01", "Zr -1.89 1.06 -3.49 0.00"]}, "spin_on_all_atoms_by_element": {"HSE06": {"Ge": 0.0, "O": 1.03, "Si": -0.01, "Zr": -0.02}, "DD-PBE0": {"Ge": 0.0, "O": 1.02, "Si": 0.0, "Zr": -0.02}, "r²SCAN": {"Ge": 0.0, "O": 1.03, "Si": -0.01, "Zr": -0.02}, "PBEsol": {"Ge": 0.0, "O": 1.01, "Si": 0.0, "Zr": -0.01}}, "isotopes": {"²⁹Si": {"I": "1/2", "γ/2π_MHz/T": -8.465, "natural_abundance_percent": 4.6832, "tests_on_radicals": {"with s-like spin": {"all_electron_a_in_HSE06_MHz": -416, "VASP's_error_percent": {"HSE06": 1, "r²SCAN": -5, "PBEsol": 2}}, "with pure p spin": {"all_electron_a_in_HSE06_MHz": -145, "VASP's_error_percent": {"HSE06": 3, "r²SCAN": -15, "PBEsol": 8}}, "VASP's_error_in_b_in_HSE06_percent": -1}}, "⁷³Ge": {"I": "9/2", "γ/2π_MHz/T": -1.49, "Q_barn": -0.19, "natural_abundance_percent": 7.73, "tests_on_radicals": {"with s-like spin": {"all_electron_a_in_HSE06_MHz": -209, "VASP's_error_percent": {"HSE06": -3, "r²SCAN": -4, "PBEsol": 0}}, "with pure p spin": {"all_electron_a_in_HSE06_MHz": -60.2, "VASP's_error_percent": {"HSE06": -12, "r²SCAN": -18, "PBEsol": 1}}, "VASP's_error_in_b_in_HSE06_percent": -1}}, "¹⁷O": {"I": "5/2", "γ/2π_MHz/T": -5.774, "Q_barn": -0.0256, "natural_abundance_percent": 0.038, "tests_on_radicals": {"with s-like spin": {"all_electron_a_in_HSE06_MHz": -275, "VASP's_error_percent": {"HSE06": 3, "r²SCAN": 15, "PBEsol": 6}}, "with pure p spin": {"all_electron_a_in_HSE06_MHz": -58.8, "VASP's_error_percent": {"HSE06": 5, "r²SCAN": 69, "PBEsol": 19}}, "VASP's_error_in_b_in_HSE06_percent": 2}}, "⁹¹Zr": {"I": "5/2", "γ/2π_MHz/T": -3.975, "Q_barn": -0.176, "natural_abundance_percent": 11.22, "tests_on_radicals": {"with pure d spin": {"all_electron_a_in_HSE06_MHz": 241, "VASP's_error_percent": {"HSE06": 16, "r²SCAN": 58}}, "with s-like spin": {"all_electron_a_in_HSE06_MHz": -255, "VASP's_error_percent": {"HSE06": -12, "r²SCAN": -9, "PBEsol": -10}}, "VASP's_error_in_b_in_HSE06_percent": 0}}}, "about_the_shells": "No symmetry was imposed on the runs. The approximate point group has those of the crystal's operations that keep the nearby atoms within 0.07 Å (0.2 Å in a flexible network, if its bonds match), and the main spins and their couplings within 15%, in HSE06 or on a mesh if one was run. Spins and tensors are averaged over it, since the supercell and its k-point often have less symmetry than the defect. Where they split like nuclei by more than that, the group found is too low. A shell is the nuclei of one element that lie about as far from the defect's middle and whose principal values match within about 5% of the largest, by symmetry or by chance. Its values are their mean, and its place, neighbours and axis are those of one of them. Only the defect's own atoms, those with the most spin and the most strongly coupled are given, and none that lies nearly as close to the defect's image in the next cell. The values are for one frozen structure, whose spin can be gathered on fewer atoms than ESR finds. A real centre that hops or tunnels between like distortions shows their average, and one on another of the host's sites may differ.", "approximate_point_group": "C1", "shells": [{"nucleus": "²⁹Si", "count": 1, "role": "the defect's own", "place_Å": "0.04 1.58 -1.28", "from_the_nearest_atom_with_the_most_spin_Å": 2.84, "neighbours": "4 O at 1.64 to 1.68 Å", "spin_on_each_atom": {"HSE06": -0.005, "DD-PBE0": -0.004, "r²SCAN": -0.005, "PBEsol": -0.002}, "spin_in_its_sphere_in_HSE06": {"s": -0.002, "p": -0.004, "d": 0.001}, "isotropic_a_MHz": {"HSE06": 18.4, "DD-PBE0": 17.8, "r²SCAN": 19.4, "PBEsol": 16.5}, "axial_b_MHz": {"HSE06": 0.67, "DD-PBE0": 0.69, "r²SCAN": 0.66, "PBEsol": 0.75}, "principal_values_in_HSE06_MHz": [19.8, 18.1, 17.4], "axis_of_b_in_HSE06": "0.80 0.08 -0.60"}, {"nucleus": "⁷³Ge", "count": 1, "role": "the defect's own", "place_Å": "-0.04 -1.58 1.28", "from_the_nearest_atom_with_the_most_spin_Å": 4.77, "neighbours": "5 O at 1.80 to 1.93 Å", "spin_on_each_atom": {"HSE06": 0.0, "DD-PBE0": 0.0, "r²SCAN": 0.0, "PBEsol": 0.0}, "isotropic_a_MHz": {"HSE06": 0.1, "DD-PBE0": 0.11, "r²SCAN": 0.09, "PBEsol": 0.12}, "axial_b_MHz": {"HSE06": -0.04, "DD-PBE0": -0.04, "r²SCAN": -0.04, "PBEsol": -0.04}, "principal_values_in_HSE06_MHz": [0.15, 0.14, 0.03], "quadrupole_coupling_eQVzz/h_MHz": {"HSE06": -23.0, "DD-PBE0": -22.7, "r²SCAN": -21.7, "PBEsol": -21.1}, "η_in_HSE06": 0.13}, {"nucleus": "¹⁷O", "count": 1, "role": "the one with the most spin in HSE06", "place_Å": "1.92 2.70 0.53", "neighbours": "3 Zr at 2.12 to 2.25 Å and 1 O at 2.14 Å", "spin_on_each_atom": {"HSE06": 0.575, "DD-PBE0": 0.564, "r²SCAN": 0.545, "PBEsol": 0.496}, "spin_in_its_sphere_in_HSE06": {"s": 0.014, "p": 0.488}, "isotropic_a_MHz": {"HSE06": -79.0, "DD-PBE0": -73.5, "r²SCAN": -104, "PBEsol": -53.1}, "core's_part_of_a_in_HSE06_MHz": 79.1, "axial_b_MHz": {"HSE06": -91.8, "DD-PBE0": -90.0, "r²SCAN": -87.3, "PBEsol": -77.0}, "principal_values_in_HSE06_MHz": [-263, 13.2, 12.5], "axis_of_b_in_HSE06": "0.40 0.71 0.57", "quadrupole_coupling_eQVzz/h_MHz": {"HSE06": -8.56, "DD-PBE0": -8.35, "r²SCAN": -7.91, "PBEsol": -6.81}, "η_in_HSE06": 0.06}, {"nucleus": "¹⁷O", "count": 1, "place_Å": "1.20 0.87 -0.32", "from_the_nearest_atom_with_the_most_spin_Å": 2.14, "neighbours": "1 Si at 1.67 Å and 2 Zr at 2.44 to 2.61 Å", "spin_on_each_atom": {"HSE06": 0.388, "DD-PBE0": 0.39, "r²SCAN": 0.385, "PBEsol": 0.381}, "spin_in_its_sphere_in_HSE06": {"s": 0.012, "p": 0.334}, "isotropic_a_MHz": {"HSE06": -72.8, "DD-PBE0": -68.3, "r²SCAN": -87.0, "PBEsol": -50.8}, "core's_part_of_a_in_HSE06_MHz": 54.9, "axial_b_MHz": {"HSE06": -64.2, "DD-PBE0": -64.2, "r²SCAN": -63.3, "PBEsol": -60.1}, "principal_values_in_HSE06_MHz": [-201, -9.11, -8.04], "axis_of_b_in_HSE06": "0.36 0.86 0.37", "quadrupole_coupling_eQVzz/h_MHz": {"HSE06": 6.54, "DD-PBE0": 6.51, "r²SCAN": 6.26, "PBEsol": 6.08}, "η_in_HSE06": 0.3}, {"nucleus": "⁹¹Zr", "count": 1, "place_Å": "2.42 1.07 1.79", "from_the_nearest_atom_with_the_most_spin_Å": 2.12, "neighbours": "7 O at 2.00 to 2.44 Å", "spin_on_each_atom": {"HSE06": -0.015, "DD-PBE0": -0.015, "r²SCAN": -0.014, "PBEsol": -0.011}, "spin_in_its_sphere_in_HSE06": {"s": -0.003, "p": -0.001, "d": -0.01}, "isotropic_a_MHz": {"HSE06": 12.7, "DD-PBE0": 11.5, "r²SCAN": 10.8, "PBEsol": 8.96}, "axial_b_MHz": {"HSE06": 0.78, "DD-PBE0": 0.71, "r²SCAN": 0.72, "PBEsol": 0.45}, "principal_values_in_HSE06_MHz": [14.2, 12.4, 11.4], "axis_of_b_in_HSE06": "0.45 -0.12 0.88", "quadrupole_coupling_eQVzz/h_MHz": {"HSE06": 40.6, "DD-PBE0": 40.8, "r²SCAN": 40.8, "PBEsol": 41.1}, "η_in_HSE06": 0.37}, {"nucleus": "¹⁷O", "count": 1, "place_Å": "3.65 4.82 1.06", "from_the_nearest_atom_with_the_most_spin_Å": 2.79, "neighbours": "3 Zr at 2.03 to 2.21 Å", "spin_on_each_atom": {"HSE06": 0.024, "DD-PBE0": 0.025, "r²SCAN": 0.032, "PBEsol": 0.039}, "spin_in_its_sphere_in_HSE06": {"s": 0.001, "p": 0.021}, "isotropic_a_MHz": {"HSE06": -4.41, "DD-PBE0": -4.21, "r²SCAN": -6.2, "PBEsol": -3.48}, "core's_part_of_a_in_HSE06_MHz": 3.48, "axial_b_MHz": {"HSE06": -4.3, "DD-PBE0": -4.47, "r²SCAN": -5.4, "PBEsol": -6.17}, "principal_values_in_HSE06_MHz": [-13.0, -0.19, -0.04], "axis_of_b_in_HSE06": "0.64 0.77 -0.03", "quadrupole_coupling_eQVzz/h_MHz": {"HSE06": -0.55, "DD-PBE0": -0.52, "r²SCAN": -0.47, "PBEsol": -0.52}, "η_in_HSE06": 0.4}, {"nucleus": "⁹¹Zr", "count": 1, "place_Å": "0.18 3.70 1.41", "from_the_nearest_atom_with_the_most_spin_Å": 2.19, "neighbours": "7 O at 2.04 to 2.29 Å", "spin_on_each_atom": {"HSE06": -0.003, "DD-PBE0": -0.003, "r²SCAN": -0.003, "PBEsol": -0.001}, "spin_in_its_sphere_in_HSE06": {"s": -0.001, "d": -0.004}, "isotropic_a_MHz": {"HSE06": 6.33, "DD-PBE0": 5.55, "r²SCAN": 5.67, "PBEsol": 5.19}, "axial_b_MHz": {"HSE06": -0.95, "DD-PBE0": -0.96, "r²SCAN": -1.01, "PBEsol": -1.02}, "principal_values_in_HSE06_MHz": [7.54, 7.02, 4.42], "axis_of_b_in_HSE06": "0.98 0.20 0.01", "quadrupole_coupling_eQVzz/h_MHz": {"HSE06": -30.0, "DD-PBE0": -30.0, "r²SCAN": -29.7, "PBEsol": -29.9}, "η_in_HSE06": 0.26}, {"nucleus": "⁹¹Zr", "count": 1, "place_Å": "2.89 4.13 -0.90", "from_the_nearest_atom_with_the_most_spin_Å": 2.25, "neighbours": "7 O at 2.04 to 2.27 Å", "spin_on_each_atom": {"HSE06": -0.004, "DD-PBE0": -0.004, "r²SCAN": -0.004, "PBEsol": -0.003}, "spin_in_its_sphere_in_HSE06": {"s": -0.001, "d": -0.003}, "isotropic_a_MHz": {"HSE06": 5.65, "DD-PBE0": 5.39, "r²SCAN": 5.74, "PBEsol": 5.34}, "axial_b_MHz": {"HSE06": 0.28, "DD-PBE0": 0.27, "r²SCAN": 0.29, "PBEsol": 0.22}, "principal_values_in_HSE06_MHz": [6.22, 5.57, 5.16], "axis_of_b_in_HSE06": "0.73 0.67 0.15", "quadrupole_coupling_eQVzz/h_MHz": {"HSE06": 19.9, "DD-PBE0": 19.7, "r²SCAN": 18.9, "PBEsol": 18.6}, "η_in_HSE06": 0.96}], "agreement_between_methods": {"about": "Each is against HSE06. The overlap is 1 − Σ|s − s′|/Σ(|s| + |s′|) over all atoms, and is 1 where their spins are the same. The counts and the mean are over the shells above that have a principal value of 5 MHz or more in HSE06, and the mean is of the changes' sizes, in the principal value whose axis lies nearest to that of HSE06's largest. DD-PBE0 has nearly HSE06's share of exact exchange in this host, so their agreement is little test.", "DD-PBE0": {"overlap_of_the_atoms'_spins": 0.99, "shells_with_the_same_sign_of_a": "7 of 7", "same_strongest_shell": true, "mean_change_in_the_largest_principal_value_percent": 5}, "r²SCAN": {"overlap_of_the_atoms'_spins": 0.97, "shells_with_the_same_sign_of_a": "7 of 7", "same_strongest_shell": true, "mean_change_in_the_largest_principal_value_percent": 10}, "PBEsol": {"overlap_of_the_atoms'_spins": 0.92, "shells_with_the_same_sign_of_a": "7 of 7", "same_strongest_shell": true, "mean_change_in_the_largest_principal_value_percent": 17}}, "host_crystal": {"space_group": "P2_1/c", "primitive_cell_Å": ["5.1534 0.0000 -0.0098", "0.0000 5.2249 0.0000", "-0.8617 0.0000 5.2606"], "supercell_matrix": [[-1, -2, -1], [1, -2, 1], [-2, 1, 1]], "nearest_image_Å": 12.5}, "run_times": ["a rough start in PBEsol or PBEsol+U, an HSE06 relaxation, and the couplings in HSE06 and then in the three other methods, in VASP (144 atoms): 6,976 s on 16 vCPUs (Intel Xeon)."]}